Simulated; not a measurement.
{"formula": "Ba3Cr2TaO9", "space_group": "Ama2", "property": "effective masses", "method": {"name": "r²SCAN+U without spin–orbit coupling or phonons, as the bare bands' conductivity masses, averaged over each edge's carriers at 300 K", "program": "The DFT code and BoltzTraP2 26.3.1"}, "notes": ["A carrier's mass is the harmonic mean over directions.", "The distance to the next band is the least at one k-point, among the states within 0.1 eV of the edge.", "The moments are held in their order, which a real crystal may have lost at 300 K. Another order, even of nearly the same energy, can halve or double a heavy mass.", "Values are capped at 50 mₑ. A heavier mass is only rough, and the interpolation's noise can make it far too light.", "These masses can depend strongly on the U, and with the same U two codes differed by a quarter in one of our tests. Real carriers in such a crystal may hop as small polarons, which are left out.", "Coordinates of k are in the reciprocal axes of the conventional cell.", "The remaining notes are on the crystal's structure and ground state.", "The crystal's structure is within 0.1 Å of space group P6_3/mmc.", "r²SCAN+U can choose the wrong magnetic order, or give one to a crystal that really has none.", "With a U, an order of the d orbitals can distort a crystal far more than it really does."], "caution": "Some of these results are doubtful; see the notes after them.", "values": {"electron_mass_mₑ": 3.6, "electron_masses_by_direction_mₑ": {"along c": 1.9, "along b": 3.1, "along a": "over 50"}, "electron_density_of_states_mass_mₑ": 5.5, "effective_density_of_conduction_states_at_300_K_per_cm3": 3.3e+20, "conduction_bottom_at": "near k = (0, 0.51, 0.18)", "distance_to_the_next_conduction_band_of_its_spin_eV": 2.51, "hole_mass_mₑ": 4.6, "hole_masses_by_direction_mₑ": {"along c": 3.0, "along b": 3.2, "along a": "over 50"}, "hole_density_of_states_mass_mₑ": 6.0, "effective_density_of_valence_states_at_300_K_per_cm3": 3.7e+20, "valence_top_at": "near k = (0, 0.53, 0.19)", "distance_to_the_next_valence_band_of_its_spin_eV": 0.08}, "structure": {"cell": {"a": 14.053, "b": 9.918, "c": 5.709}, "sites": [["Ba", "4b", 0.25, 0.0013, 0], ["Ba", "8c", 0.0973, 0.1668, 0.4973], ["Cr", "8c", 0.1584, 0.3341, 0.9995], ["Ta", "4a", 0, 0, 0.9986], ["O", "4b", 0.25, 0.2592, 0.2201], ["O", "4b", 0.25, 0.2621, 0.7822], ["O", "4b", 0.25, 0.4814, 0.997], ["O", "8c", 0.0808, 0.1648, 0.9961], ["O", "8c", 0.0807, 0.4169, 0.2464], ["O", "8c", 0.0808, 0.4177, 0.7435]], "relaxed_in": "r²SCAN+U (U = 1 eV on Cr)", "starting_structure": "a guess, made by putting other elements into another crystal's structure, and relaxing or resizing it with learned potentials"}, "ground_state": {"method": "r²SCAN+U", "program": "dft", "energy_above_hull_meV_per_atom": 13, "magnetic_order": "antiferromagnetic"}, "notes_on_the_results": {"notes": ["Electrons, whose edge lies at a point near k = (0, 0.51, 0.18): 1.95 mₑ along c, 3.14 along b and 370 along a, with a harmonic mean of 3.60. Their density-of-states mass, with all bands and valleys, is 5.54 mₑ. At the edge's own wavevector, the next band of its spin lies 2.90 eV higher. Among the states within 0.1 eV of the edge, that vertical distance falls to about 2.51 eV.", "The valence band comes within 0.02 eV of its top at a point near k = (0, 0.51, 0.18) too.", "Holes, whose edge lies at a point near k = (0, 0.53, 0.19): 2.98 mₑ along c, 3.18 along b and 570 along a, with a harmonic mean of 4.60. Their band comes within 0.02 eV of that edge at a point near k = (0, 0.51, 0.18), where the gap counts as direct. Their density-of-states mass, with all bands and valleys, is 6.03 mₑ. At the edge's own wavevector, the next band of its spin lies 0.25 eV lower. Among the states within 0.1 eV of the edge, that vertical distance falls to about 0.08 eV.", "HSE06 puts the valence top at zone-boundary point k = (0.5, 0.5, 0.5), so the holes' masses may differ from these.", "The gap of these bands, 0.21 eV, is well under HSE06's, 1.01, but HSE06 can overstate the gaps of such compounds, so either may be the nearer.", "The real crystal may be a metal, without these band edges.", "The remaining notes are on the crystal's structure and ground state.", "The crystal's relaxation began in space group P6_3/mmc with 30 atoms in the primitive cell, and didn't keep that symmetry.", "In our tests on oxides of tetravalent or pentavalent Cr, so narrow a gap in r²SCAN with a U was typically a quarter of HSE06's. So it may be several times too narrow, though the only one that we could set against measurement was too wide."], "on_the_method": {"known_error": "We have no test on magnets or on bands as narrow as its electrons' and holes', whose masses depend strongly on the functional and the U, and whose real carriers often hop as small polarons."}}, "run_times": {"this_property": ["r²SCAN+U single point with band energies, 6 runs (30 atoms, 147 k-points, spin-polarised): from 64 s (bands at 2 k-points) to 4.8 min (bands at 320 k-points) on 16 vCPUs (AMD EPYC), summing to 19 min.", "BoltzTraP2, band interpolation and Boltzmann transport (30 atoms, 10 bands, 542 irreducible k-points): 8 s on 4 vCPUs (AMD EPYC).", "Together these used 5.0 vCPU-hours."]}}